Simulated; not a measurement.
{"material": "amorphous La₀.₈Hf₀.₂O₁.₆ on Si", "family": "amorphous insulators on silicon, germanium and other cubic channels", "design": {"channel": "Si", "host": "La", "guest": "Hf", "share": 0.2, "nitrogen": 0}, "what": "one cell of amorphous La₀.₈Hf₀.₂O₁.₆", "formula": "Hf7La28O56", "method": "Quenched from the melt with the learned potential PET-MAD, which also gave the vibrations, and relaxed with its cell in r²SCAN (our DFT code). The gap with vibrations is from one snapshot, so its difference from the gap at rest is noisy. A gap is at Γ. It passes over one filled level for every 20 anions, and up to as many empty ones that are spread over fewer than ten atoms. The optical permittivity is from r²SCAN in VASP.", "check_against_measurements": {"summary": "This method failed its check, against internal photoemission from one group on 12 channels and photoemission from seven groups on silicon. Between channels, a change in the insulator's conduction edge over the channel's valence edge was 0.68 eV off (root mean square), where 0.5 was allowed and predicting no change gives 0.70. A change of insulator was 0.69 eV off for electrons, against 0.64, and 0.87 for holes, against 0.92. Without silica, both were about twice as far off as predicting no change. Against internal photoemission, the conduction edges of insulators other than silica lay 0.5 eV too low on silicon, on average, and 0.5 eV too high on germanium. Barriers for holes were 0.7 eV too high on average, and Al₂O₃'s and HfO₂'s on silicon 0.9 to 2.3 eV too high. Nine of the alloy channels weren't compared, SiGe among them. The channel's gap, which the barrier for electrons subtracts, is unchecked, as are the density, the permittivity and the bonds.", "properties": {}}, "caveats": ["By our own rule, a cell is partly crystallised if its cations' strongest Bragg peak is over half a perfect crystal's. Glassy ones have 0.15 to 0.4 of it, and some lie between.", "The hybrid's gaps of these glasses can miss those of real films by about 2 eV either way. Silica's is 9.9 eV against a measured 8.9 (Afanas'ev and Stesmans, 2000)."], "quench_ps": 14.1, "partly_crystallised": true, "density_g_cm3": 6.679, "optical_permittivity_zz": 4.196, "gap_ev": {"r2scan": 3.951, "hse06": 4.953, "dielectric_dependent_pbe0": 5.594, "dielectric_dependent_pbe0_with_vibrations": 5.372}, "cations": {"Hf": {"anions_around": 5.571, "median_bond_angstrom": 2.085}, "La": {"anions_around": 6.5, "median_bond_angstrom": 2.463}}, "largest_force_left_ev_angstrom": 0.038, "structure_from_learned_potential": {"lattice_angstrom": [[11.434, 0.0, 0.0], [0.0, 11.434, 0.0], [0.0, 0.0, 11.434]], "sites_fractional": [["O", 0.8761, 0.8702, 0.7243], ["O", 0.9132, 0.894, 0.3029], ["O", 0.5177, 0.4608, 0.6517], ["La", 0.6894, 0.5936, 0.2628], ["O", 0.3901, 0.7235, 0.5959], ["La", 0.9564, 0.4392, 0.4161], ["La", 0.7771, 0.901, 0.4596], ["La", 0.9812, 0.7199, 0.1948], ["O", 0.4737, 0.9658, 0.8087], ["O", 0.3704, 0.7142, 0.3476], ["O", 0.4561, 0.9228, 0.4704], ["O", 0.0764, 0.107, 0.1945], ["O", 0.5071, 0.93, 0.1386], ["Hf", 0.5155, 0.3428, 0.785], ["La", 0.0029, 0.6894, 0.67], ["O", 0.08, 0.9579, 0.8511], ["O", 0.8572, 0.3646, 0.9214], ["O", 0.8516, 0.5562, 0.7359], ["O", 0.882, 0.6124, 0.3482], ["La", 0.4302, 0.0612, 0.9983], ["La", 0.3134, 0.5502, 0.657], ["O", 0.4524, 0.2504, 0.9249], ["O", 0.7867, 0.7108, 0.1127], ["La", 0.0028, 0.3428, 0.0705], ["O", 0.8686, 0.0895, 0.4834], ["O", 0.9734, 0.1446, 0.9731], ["O", 0.6352, 0.7858, 0.3291], ["La", 0.2525, 0.2432, 0.2111], ["O", 0.4011, 0.3945, 0.2566], ["O", 0.6527, 0.7648, 0.5796], ["Hf", 0.0509, 0.0003, 0.3282], ["O", 0.2686, 0.9835, 0.6544], ["O", 0.3648, 0.708, 0.9579], ["O", 0.815, 0.3487, 0.5477], ["O", 0.2587, 0.9311, 0.0149], ["La", 0.3378, 0.7982, 0.1553], ["La", 0.282, 0.8582, 0.816], ["O", 0.581, 0.5769, 0.4426], ["O", 0.5445, 0.5723, 0.093], ["O", 0.6868, 0.1911, 0.0946], ["La", 0.0282, 0.0398, 0.6487], ["La", 0.7647, 0.2145, 0.2872], ["O", 0.9755, 0.5452, 0.0672], ["O", 0.323, 0.4539, 0.4859], ["La", 0.2175, 0.2701, 0.5229], ["La", 0.5081, 0.372, 0.4369], ["La", 0.1623, 0.5863, 0.9647], ["O", 0.7007, 0.0171, 0.3023], ["O", 0.2061, 0.405, 0.0909], ["La", 0.2499, 0.8607, 0.4913], ["Hf", 0.9291, 0.8743, 0.8957], ["La", 0.2641, 0.5251, 0.2967], ["O", 0.6196, 0.6752, 0.8319], ["La", 0.5041, 0.055, 0.3234], ["La", 0.8121, 0.568, 0.9411], ["Hf", 0.1005, 0.0346, 0.0264], ["O", 0.3775, 0.1839, 0.4345], ["O", 0.6324, 0.2278, 0.7278], ["La", 0.4569, 0.0791, 0.6274], ["O", 0.9102, 0.3384, 0.2467], ["Hf", 0.4975, 0.5937, 0.9289], ["La", 0.9567, 0.3676, 0.7271], ["O", 0.8707, 0.1683, 0.721], ["La", 0.2431, 0.2894, 0.8596], ["Hf", 0.5113, 0.7441, 0.4562], ["La", 0.5383, 0.348, 0.1028], ["La", 0.6793, 0.5701, 0.6342], ["O", 0.2302, 0.1589, 0.0126], ["O", 0.1232, 0.0832, 0.462], ["O", 0.1831, 0.6653, 0.1575], ["La", 0.6562, 0.8732, 0.7616], ["O", 0.9675, 0.7083, 0.8895], ["La", 0.7788, 0.1744, 0.9126], ["O", 0.1154, 0.2294, 0.6966], ["O", 0.6672, 0.0162, 0.6134], ["O", 0.648, 0.3854, 0.2741], ["O", 0.0681, 0.5014, 0.5878], ["Hf", 0.7508, 0.1795, 0.5874], ["O", 0.4345, 0.1707, 0.1692], ["O", 0.6241, 0.1988, 0.456], ["O", 0.3731, 0.2681, 0.6913], ["O", 0.0978, 0.4252, 0.865], ["O", 0.608, 0.4421, 0.9009], ["O", 0.3756, 0.4805, 0.8537], ["O", 0.1421, 0.3648, 0.3495], ["La", 0.714, 0.8988, 0.142], ["O", 0.1813, 0.8962, 0.2924], ["O", 0.0527, 0.8485, 0.5401], ["O", 0.9911, 0.8966, 0.065], ["O", 0.1851, 0.6867, 0.7599], ["O", 0.7665, 0.9438, 0.9351]]}, "structure_after_r2scan": {"lattice_angstrom": [[11.522, 0.061, 0.292], [0.061, 11.522, -0.152], [0.292, -0.152, 11.312]], "sites_fractional": [["O", 0.891, 0.8664, 0.7317], ["O", 0.941, 0.8709, 0.3517], ["O", 0.554, 0.4722, 0.6505], ["La", 0.671, 0.5825, 0.2583], ["O", 0.4018, 0.7509, 0.6218], ["La", 0.9592, 0.4336, 0.3949], ["La", 0.7542, 0.9057, 0.4338], ["La", 0.9646, 0.7157, 0.2007], ["O", 0.4973, 0.9665, 0.8083], ["O", 0.3574, 0.7345, 0.3686], ["O", 0.4818, 0.9335, 0.4734], ["O", 0.0619, 0.1113, 0.1969], ["O", 0.4763, 0.9272, 0.1367], ["Hf", 0.5296, 0.3574, 0.7835], ["La", 0.0189, 0.6851, 0.6795], ["O", 0.0835, 0.9416, 0.8602], ["O", 0.8535, 0.3557, 0.9086], ["O", 0.8388, 0.5645, 0.7315], ["O", 0.8408, 0.5987, 0.3719], ["La", 0.4146, 0.0576, 0.9873], ["La", 0.3491, 0.5636, 0.6638], ["O", 0.4576, 0.2485, 0.9117], ["O", 0.7794, 0.696, 0.116], ["La", 0.9974, 0.3356, 0.0467], ["O", 0.8708, 0.0972, 0.4327], ["O", 0.9604, 0.1236, 0.9628], ["O", 0.6215, 0.7789, 0.3191], ["La", 0.2384, 0.2517, 0.1993], ["O", 0.3957, 0.3836, 0.2661], ["O", 0.6602, 0.757, 0.5675], ["Hf", 0.034, 0.0168, 0.3416], ["O", 0.2884, 0.0163, 0.6742], ["O", 0.3503, 0.7076, 0.9663], ["O", 0.8171, 0.3502, 0.5335], ["O", 0.2502, 0.934, 0.0149], ["La", 0.3078, 0.8065, 0.1621], ["La", 0.2809, 0.8501, 0.7968], ["O", 0.5511, 0.5767, 0.4349], ["O", 0.5042, 0.5766, 0.1212], ["O", 0.677, 0.1976, 0.0764], ["La", 0.0478, 0.0407, 0.6816], ["La", 0.7641, 0.2028, 0.262], ["O", 0.967, 0.5352, 0.0736], ["O", 0.3227, 0.4569, 0.4987], ["La", 0.2242, 0.2721, 0.5256], ["La", 0.5087, 0.3614, 0.4423], ["La", 0.1592, 0.583, 0.9718], ["O", 0.6982, 0.0015, 0.2601], ["O", 0.2107, 0.3986, 0.068], ["La", 0.264, 0.9072, 0.4862], ["Hf", 0.9279, 0.8691, 0.9062], ["La", 0.283, 0.5356, 0.3138], ["O", 0.6208, 0.7064, 0.9031], ["La", 0.5006, 0.0578, 0.3093], ["La", 0.8058, 0.5638, 0.9373], ["Hf", 0.0937, 0.0303, 0.0308], ["O", 0.38, 0.1733, 0.4425], ["O", 0.6441, 0.2364, 0.7164], ["La", 0.4787, 0.0876, 0.636], ["O", 0.9122, 0.3245, 0.2318], ["Hf", 0.4913, 0.6027, 0.9526], ["La", 0.9595, 0.3703, 0.7175], ["O", 0.8814, 0.1701, 0.6984], ["La", 0.2527, 0.3, 0.8558], ["Hf", 0.507, 0.75, 0.4624], ["La", 0.5283, 0.342, 0.0995], ["La", 0.7216, 0.5581, 0.5755], ["O", 0.2124, 0.1605, 0.9986], ["O", 0.1168, 0.0783, 0.4797], ["O", 0.1649, 0.6583, 0.1832], ["La", 0.6679, 0.859, 0.7557], ["O", 0.9646, 0.7032, 0.8967], ["La", 0.773, 0.1639, 0.896], ["O", 0.1243, 0.2352, 0.7022], ["O", 0.6932, 0.0165, 0.613], ["O", 0.6413, 0.3744, 0.272], ["O", 0.0431, 0.4995, 0.574], ["Hf", 0.7643, 0.1793, 0.5704], ["O", 0.4216, 0.1686, 0.1603], ["O", 0.6297, 0.1859, 0.4485], ["O", 0.393, 0.2918, 0.6814], ["O", 0.0938, 0.43, 0.8572], ["O", 0.6047, 0.4524, 0.9185], ["O", 0.3883, 0.4857, 0.8531], ["O", 0.1508, 0.3699, 0.3509], ["La", 0.6679, 0.8631, 0.1103], ["O", 0.1837, 0.9262, 0.2964], ["O", 0.1274, 0.8431, 0.6139], ["O", 0.9856, 0.8904, 0.0786], ["O", 0.1952, 0.6647, 0.7729], ["O", 0.7629, 0.9381, 0.9349]]}, "run_times": ["r²SCAN and HSE06 on the channel's crystal in our DFT code (8 atoms): 26 s on 16 vCPUs (Intel Xeon).", "melt, quench and vibrations of the glass with PET-MAD, 6 runs (91 atoms): 1,328 to 1,493 s each on 4 vCPUs (AMD EPYC).", "r²SCAN relaxation of the glass in our DFT code, 6 runs (91 atoms): 168 to 348 s each on 16 vCPUs (AMD EPYC, Intel Xeon).", "levels of the glass in our DFT code, once with HSE06 and twice with dielectric-dependent PBE0, 6 runs (91 atoms): 283 to 843 s each on 16 vCPUs (AMD EPYC, Intel Xeon).", "melt and quench of the insulator on the channel with PET-MAD, 10 runs (208 atoms): 910 to 2,336 s each on 16 vCPUs (AMD EPYC).", "r²SCAN relaxation of the stack in our DFT code, 10 runs (208 atoms): 133 to 487 s each on 16 vCPUs (AMD EPYC, Intel Xeon)."]}